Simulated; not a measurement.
{"formula": "KSbO3", "space_group": "R-3", "property": "electric field gradients and quadrupole couplings", "method": {"name": "r²SCAN", "program": "dft", "known_error": "In our tests on 74 crystals, 83 quadrupole couplings of various elements lay typically 10% from the measured ones, and within 25% four times in five, though small ones can be far off."}, "notes": ["The gradients are for atoms at rest. Vzz is the tensor's principal value of largest size. A coupling is the size of eQVzz/h, for the isotope's tabulated quadrupole moment Q (Stone, IAEA, INDC(NDS)-0833, 2021).", "Spin–orbit coupling is left out, which can move the gradients at and beside Sb. In our tests it moved some heavy elements' by next to nothing, and Bi's in Bi₂Se₃ by over half.", "The remaining notes are on the crystal's structure and ground state.", "A real form can lie above another if it is made at high pressure or temperature. DFT can also misrank two forms, as r²SCAN puts rutile above anatase, and hcp Co above bcc.", "The gap in r²SCAN is typically 20 to 30% too narrow, by our tests."], "caution": "Some of these results are doubtful; see the notes after them.", "values": {"sites": {"K": {"Vzz_1e21_V_per_m2": -2.22, "asymmetry": 0.0, "isotope": "39K", "quadrupole_coupling_size_MHz": 3.24, "highest_NQR_line_MHz": 1.62}, "Sb": {"Vzz_1e21_V_per_m2": 2.07, "asymmetry": 0.0, "Vzz_axis": "along c", "isotope": "121Sb", "quadrupole_coupling_size_MHz": 27.2, "highest_NQR_line_MHz": 8.15}, "O": {"Vzz_1e21_V_per_m2": 8.99, "asymmetry": 0.84, "isotope": "17O", "quadrupole_coupling_size_MHz": 5.57, "highest_NQR_line_MHz": 1.51}}}, "structure": {"cell": {"a": 5.397, "c": 18.313}, "sites": [["K", "6c", 0, 0, 0.1416], ["Sb", "6c", 0, 0, 0.336], ["O", "18f", 0.0049, 0.4, 0.9379]], "relaxed_in": "r²SCAN", "starting_structure": "a calculated one from the Materials Project"}, "ground_state": {"method": "r²SCAN", "program": "dft", "energy_above_hull_meV_per_atom": 6, "magnetic_order": "none"}, "notes_on_the_results": {"notes": ["By Löwdin's projections, Sb's p orbital along the axis of Vzz holds 0.59 electrons, and the two across it 0.59 each on average. These counts move charge from anions to cations, so they compare only between sites with like neighbours, and to about 0.03 electron. In our tests an imbalance of under 0.2 electron followed the gradient poorly.", "Where the asymmetry is near 1, Vzz's sign and axis say little.", "The remaining notes are on the crystal's structure and ground state.", "The crystal lies 6 meV per atom above another structure of this formula, a measured one (COD 1011292) in space group Pn-3."]}, "run_times": {"this_property": ["r²SCAN single point with electric field gradients (10 atoms, 245 k-points): 6 s on 4 vCPUs (AMD EPYC).", "r²SCAN single point (10 atoms, 245 k-points): 8 s on 4 vCPUs (AMD EPYC).", "Together these used 56 vCPU-seconds."]}}